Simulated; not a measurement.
{"formula": "Na2BaS2", "space_group": "P-3m1", "property": "spin–orbit splittings at the band edges", "method": {"name": "r²SCAN with spin–orbit coupling", "program": "dft", "known_error": "In our tests on 11 semiconductors with no atom heavier than tellurium, r²SCAN's split-off energies were typically 5% under the measured ones (in Carrier and Wei, arXiv:cond-mat/0403409), while its gaps are usually too narrow, and its spin splittings have had only one test against measurement (Sakano et al., arXiv:1205.3005)."}, "notes": ["The bands, and so the gap, were made self-consistent with spin–orbit coupling, with no atom moved.", "The crystal has an inversion, which with time reversal keeps every level twofold, so no band's spins are split.", "The remaining notes are on the crystal's structure and ground state.", "The gap in r²SCAN+rVV10 is typically 20 to 30% too narrow, by our tests."], "values": {"r²SCAN_gap_without_the_coupling_eV": 3.56, "r²SCAN_gap_with_the_coupling_eV": 3.53, "valence_top_at": "Γ", "conduction_bottom_at": "M", "valence_split_off_energy_eV": 0.1, "valence_spin_splitting_meV": 0, "valence_spin_splitting_coefficient_α_eV_Å": 0, "conduction_spin_splitting_meV": 0, "conduction_spin_splitting_coefficient_α_eV_Å": 0}, "structure": {"cell": {"a": 4.553, "c": 7.428}, "sites": [["Na", "2d", "1/3", "2/3", 0.3759], ["Ba", "1a", 0, 0, 0], ["S", "2d", "1/3", "2/3", 0.7551]], "relaxed_in": "r²SCAN+rVV10", "starting_structure": "a calculated one from the Open Quantum Materials Database"}, "ground_state": {"method": "r²SCAN+rVV10", "program": "dft", "energy_above_hull_meV_per_atom": 6, "magnetic_order": "none"}, "notes_on_the_results": {"notes": ["Without the coupling, the valence edge at Γ has three levels within 28 meV. With it, the second pair of levels there lies 20 meV lower than the first, and the third 113 meV lower. That fits one threefold level which the crystal field has split, with a split-off energy of 100 meV, though the levels' orbitals weren't examined.", "Without the coupling, the conduction edge isn't a threefold level that lies clear of the other bands, so it gets no split-off energy."]}, "run_times": {"this_property": ["r²SCAN single point, 2 runs (5 atoms): 5 s (320 k-points) and 7 s (75 k-points) on 4 vCPUs (Intel Xeon).", "r²SCAN single point with band energies, 2 runs (5 atoms, 75 k-points): 10 s (bands at 28 k-points) and 14 s (bands at 68 k-points) on 4 vCPUs (Intel Xeon).", "r²SCAN+SOC single point with band energies (5 atoms, 75 k-points, with a search for the band edges over many further k-points): 7 s on 16 vCPUs (Intel Xeon).", "Together these used 4.3 vCPU-minutes."]}}